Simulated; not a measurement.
{"material": "amorphous SiO₂/largely crystalline HfO₂ with an oxide layer of 75% Rb and 25% Ta", "family": "dipole layers between amorphous silica and largely crystalline hafnia", "design": {"dopant": "Ta", "codopant": "Rb", "share": 75}, "added_cations_1e14_per_cm2": {"Rb": 5.44, "Ta": 1.81}, "method": "Learned potentials made this structure. NEP89 quenched the two films, and PET-MAD relaxed them, and then, with every mass set to 25 u, melted the middle of the stack at 5000 K, held it at 3200 K for 4.5 ps, cooled it to 1400 K in 9 ps and then to 100 K, and relaxed it. r²SCAN at 500 eV (PAW, Γ point, dipole correction) then relaxed it for up to 12 steps, towards 0.12 eV/Å. Atoms tagged 0 stayed where the potentials put them, and those tagged 2 moved as one body. The undoped stacks' and crystalline oxides' values were calculated beforehand in the DFT code, with the same PAW files. A threshold shift is the vacuum step of a blank, which is the same stack with a layer of HfO₂, less this stack's.", "check_against_measurements": "This method missed its check: for six elements, differences between mean shifts were 0.32 V off, where 0.25 was allowed and predicting no change gives 0.44. That supports a large change's direction, and not its size. The other quantities are unchecked. No measured shift was compared for Rb.", "limits": "There is no silicon channel, gate metal or fixed charge, and the layer was put at the interface by hand. The potentials have no explicit long-range electrostatics. PET-MAD's energies favour large dipoles more than r²SCAN's do, so it probably exaggerates differences between layers. The slab's free faces can set its gap. The melt's height is fixed by an assumed volume for each oxide, which the added thickness mostly repeats.", "note": "This is one small glass. Its step scatters from glass to glass by 0.6 to 1.2 V, depending on the layer, so only the mean of many is a prediction. A state's shares are as the DFT code divides it among the atoms, and another division would give other shares.", "zero_of_the_shifts": "The blank only adds HfO₂ to HfO₂, which should shift nothing, yet its vacuum step lies 0.26 ± 0.05 V from that of the stack with no layer, for an unknown cause. So the zero of these shifts is unsure by about that much, and those from the blank were mostly more negative than the measured ones.", "threshold_shift_of_all_cells_V": {"mean": -1.514, "standard_error": 0.102, "cells": 122, "mean_from_the_stack_with_no_layer": -1.242}, "r2SCAN": {"vacuum_step_hafnia_less_silica_eV": -0.383, "slab_gap_eV": 0.582, "highest_filled_state_shares": {"O": 0.55, "Si": 0.17, "Hf": 0.01, "Rb": 0.26, "Ta": 0.0}, "lowest_empty_state_shares": {"O": 0.37, "Si": 0.0, "Hf": 0.48, "Rb": 0.0, "Ta": 0.15}, "threshold_shift_V": -1.257, "largest_force_left_eV_per_angstrom": 0.028, "dopants": {"Rb": {"effective_coordination_number": 6.78, "oxygen_bond_angstrom": 3.101, "share_of_its_oxygens_on_Si": 0.56, "share_of_its_oxygens_on_Hf": 0.47}, "Ta": {"effective_coordination_number": 4.54, "oxygen_bond_angstrom": 1.908, "share_of_its_oxygens_on_Si": 0.0, "share_of_its_oxygens_on_Hf": 0.9}}, "Si_O_Si_bridges": 47, "oxygens_on_one_Si": 2, "O_O_bonds": 1}, "HSE06_on_that_structure": {"vacuum_step_hafnia_less_silica_eV": -0.378, "slab_gap_eV": 0.867}, "structure_from_the_learned_potentials": {"cell_angstrom": [10.5, 10.5, 30.0], "elements": "O O Si O Si O Si O O O O Si O Si O O Si O O O O O O Si O O O O Si O O O Si Si Si O O Si O O Si O Si O O Si Si O O Si O Si Si O Si Si O O O O O O O O O O O Si O O Si Si O O Hf Hf O O O Hf Hf O O O O Hf Hf O Hf O Hf Hf O O O O O O O Hf Hf O O O O O O O O O Hf Hf O O O Hf Hf O O Hf O Hf O O O O Hf O Hf Hf O Hf Hf O O O O O Hf O Hf O O O Rb O Ta Rb O Ta Rb O Rb O O O Rb O Rb O", "tags": "0000110011101101010100000011000010000101101100111010111101000110010010101112212211121221222121112122111121111221121212222122211122211222121212211111111111111111", "positions_angstrom": [[2.664, 7.051, 7.709], [5.564, 3.476, 8.18], [6.219, 0.589, 7.21], [2.446, 10.055, 9.12], [4.195, 4.03, 12.047], [8.157, 10.043, 10.513], [6.163, 3.412, 6.68], [1.375, 8.033, 5.676], [6.313, 8.623, 14.667], [6.644, 6.667, 10.371], [9.896, 8.325, 11.946], [8.824, 4.387, 7.498], [4.826, 5.545, 12.109], [6.208, 1.715, 12.435], [7.292, 1.156, 8.322], [0.553, 5.661, 11.639], [5.41, 6.345, 6.186], [4.064, 7.08, 10.097], [6.736, 7.254, 5.877], [3.958, 9.366, 14.291], [0.376, 8.959, 7.927], [8.032, 5.595, 8.178], [9.531, 3.603, 8.738], [0.558, 3.048, 8.76], [3.46, 4.846, 8.758], [6.916, 9.828, 6.476], [5.081, 2.876, 12.896], [6.29, 1.435, 10.82], [0.179, 8.973, 6.329], [4.008, 6.889, 5.492], [3.392, 2.081, 8.78], [5.607, 4.732, 5.862], [1.008, 4.07, 11.669], [7.649, 8.38, 6.668], [3.836, 6.4, 8.636], [9.908, 4.815, 6.357], [5.872, 1.86, 6.213], [9.562, 9.836, 11.342], [5.21, 6.528, 7.785], [1.201, 7.771, 10.146], [9.153, 2.056, 12.11], [7.77, 8.082, 8.278], [5.253, 6.905, 11.197], [9.222, 6.726, 10.076], [9.162, 8.438, 6.03], [3.307, 0.58, 8.158], [7.836, 6.783, 9.235], [9.663, 0.523, 12.494], [10.325, 3.173, 12.47], [0.934, 4.253, 6.252], [2.545, 3.98, 12.312], [4.21, 3.451, 9.044], [7.603, 1.01, 9.924], [5.812, 0.274, 13.055], [1.1, 9.186, 9.313], [5.362, 9.216, 13.522], [0.987, 2.714, 5.63], [4.499, 3.434, 10.606], [1.383, 4.032, 7.781], [1.86, 5.415, 5.618], [4.829, 0.07, 7.906], [1.137, 3.237, 10.274], [8.779, 2.004, 10.531], [2.594, 0.757, 6.703], [7.766, 3.491, 6.698], [7.716, 2.263, 12.907], [0.278, 0.039, 5.823], [2.464, 6.873, 6.089], [5.319, 8.204, 12.178], [0.528, 1.597, 8.012], [10.479, 7.073, 10.978], [1.073, 1.298, 6.482], [4.481, 5.215, 18.547], [7.111, 4.37, 17.212], [8.836, 5.106, 20.427], [2.448, 8.763, 24.087], [0.978, 8.766, 22.694], [2.792, 0.541, 19.379], [8.948, 8.774, 22.486], [2.45, 1.761, 24.087], [9.07, 8.88, 20.133], [10.058, 0.0, 20.864], [3.519, 4.507, 15.391], [1.302, 0.015, 24.508], [0.286, 10.165, 10.336], [2.449, 5.259, 24.085], [10.366, 3.513, 22.971], [8.374, 6.826, 15.434], [7.703, 5.265, 24.071], [3.747, 7.012, 24.457], [5.112, 7.014, 22.981], [3.946, 1.817, 20.41], [3.746, 0.012, 24.462], [7.749, 3.306, 20.016], [9.163, 7.712, 18.329], [2.498, 3.249, 20.367], [8.949, 1.764, 22.489], [10.285, 2.076, 18.679], [0.981, 5.262, 22.688], [5.11, 0.014, 22.984], [3.447, 5.236, 20.456], [9.497, 5.911, 15.844], [5.195, 0.262, 20.795], [9.875, 7.013, 20.708], [3.694, 8.768, 22.501], [4.796, 6.732, 20.859], [9.814, 5.104, 18.617], [4.959, 3.7, 20.764], [2.69, 7.471, 19.173], [6.224, 8.765, 22.688], [5.113, 3.513, 22.981], [0.98, 3.604, 19.124], [10.151, 3.545, 20.861], [6.226, 1.762, 22.695], [1.517, 5.464, 19.92], [10.368, 7.014, 22.97], [5.736, 7.331, 19.236], [8.999, 7.017, 24.439], [6.556, 0.012, 24.506], [7.701, 8.765, 24.073], [8.952, 5.266, 22.486], [8.151, 6.202, 17.346], [1.302, 3.514, 24.508], [8.998, 0.016, 24.45], [3.698, 1.76, 22.501], [7.175, 5.802, 19.456], [4.941, 8.761, 16.315], [4.685, 8.982, 18.644], [7.704, 1.763, 24.077], [10.364, 0.016, 22.974], [3.746, 3.509, 24.457], [6.131, 0.016, 18.978], [9.151, 1.714, 20.251], [6.226, 5.265, 22.687], [6.557, 3.517, 24.502], [1.305, 7.011, 24.502], [2.199, 3.722, 17.592], [8.997, 3.515, 24.442], [0.655, 6.904, 18.778], [3.698, 5.26, 22.501], [6.176, 3.868, 18.891], [0.98, 1.765, 22.692], [6.558, 7.016, 24.501], [7.043, 8.66, 19.902], [6.04, 5.571, 14.693], [2.912, 9.501, 16.839], [3.14, 5.372, 16.918], [1.546, 7.758, 14.785], [5.978, 10.393, 16.968], [2.584, 9.311, 18.652], [8.526, 9.58, 16.192], [6.423, 7.412, 17.281], [3.778, 1.757, 16.238], [4.004, 6.978, 16.305], [0.694, 9.015, 18.885], [8.1, 0.322, 19.195], [2.824, 0.613, 11.86], [5.341, 1.999, 18.769], [9.652, 3.216, 16.082], [1.447, 6.277, 17.036]]}, "structure_after_r2SCAN": {"cell_angstrom": [10.5, 10.5, 30.0], "elements": "O O Si O Si O Si O O O O Si O Si O O Si O O O O O O Si O O O O Si O O O Si Si Si O O Si O O Si O Si O O Si Si O O Si O Si Si O Si Si O O O O O O O O O O O Si O O Si Si O O Hf Hf O O O Hf Hf O O O O Hf Hf O Hf O Hf Hf O O O O O O O Hf Hf O O O O O O O O O Hf Hf O O O Hf Hf O O Hf O Hf O O O O Hf O Hf Hf O Hf Hf O O O O O Hf O Hf O O O Rb O Ta Rb O Ta Rb O Rb O O O Rb O Rb O", "tags": "0000110011101101010100000011000010000101101100111010111101000110010010101112212211121221222121112122111121111221121212222122211122211222121212211111111111111111", "positions_angstrom": [[2.664, 7.051, 7.709], [5.564, 3.476, 8.18], [6.219, 0.589, 7.21], [2.446, 10.055, 9.12], [4.215, 4.027, 12.071], [8.129, 10.014, 10.485], [6.163, 3.412, 6.68], [1.375, 8.033, 5.676], [6.699, 8.55, 14.443], [6.684, 6.624, 10.342], [9.881, 8.31, 11.951], [8.824, 4.387, 7.498], [4.885, 5.55, 12.11], [6.244, 1.73, 12.393], [7.292, 1.156, 8.322], [0.588, 5.666, 11.627], [5.41, 6.345, 6.186], [4.095, 7.079, 10.08], [6.736, 7.254, 5.877], [4.33, 9.258, 14.368], [0.376, 8.959, 7.927], [8.032, 5.595, 8.178], [9.531, 3.603, 8.738], [0.558, 3.048, 8.76], [3.46, 4.846, 8.758], [6.916, 9.828, 6.476], [5.094, 2.841, 12.88], [6.294, 1.454, 10.776], [0.179, 8.973, 6.329], [4.008, 6.889, 5.492], [3.392, 2.081, 8.78], [5.607, 4.732, 5.862], [1.033, 4.063, 11.673], [7.649, 8.38, 6.668], [3.836, 6.4, 8.636], [9.908, 4.815, 6.357], [5.872, 1.86, 6.213], [9.522, 9.817, 11.358], [5.21, 6.528, 7.785], [1.222, 7.792, 10.14], [9.167, 2.057, 12.115], [7.77, 8.082, 8.278], [5.295, 6.874, 11.172], [9.286, 6.74, 10.025], [9.162, 8.438, 6.03], [3.307, 0.58, 8.158], [7.881, 6.786, 9.244], [9.608, 0.496, 12.513], [10.334, 3.181, 12.456], [0.934, 4.253, 6.252], [2.569, 3.997, 12.329], [4.21, 3.451, 9.044], [7.618, 0.998, 9.927], [5.938, 0.26, 13.007], [1.085, 9.207, 9.334], [5.627, 9.176, 13.416], [0.987, 2.714, 5.63], [4.514, 3.476, 10.598], [1.383, 4.032, 7.781], [1.86, 5.415, 5.618], [4.829, 0.07, 7.906], [1.157, 3.235, 10.254], [8.81, 1.972, 10.515], [2.594, 0.757, 6.703], [7.766, 3.491, 6.698], [7.718, 2.331, 12.87], [0.278, 0.039, 5.823], [2.464, 6.873, 6.089], [5.408, 8.211, 12.085], [0.528, 1.597, 8.012], [10.512, 7.078, 10.997], [1.073, 1.298, 6.482], [5.096, 5.095, 18.397], [7.739, 4.295, 17.058], [9.468, 5.038, 20.249], [3.073, 8.714, 23.917], [1.603, 8.717, 22.523], [3.381, 0.46, 19.349], [9.574, 8.725, 22.316], [3.075, 1.712, 23.916], [9.748, 8.835, 19.898], [10.684, -0.044, 20.709], [4.09, 4.509, 15.182], [1.928, -0.035, 24.337], [0.234, 10.168, 10.323], [3.074, 5.21, 23.914], [10.991, 3.463, 22.801], [8.968, 6.671, 15.214], [8.328, 5.216, 23.901], [4.372, 6.963, 24.286], [5.737, 6.964, 22.811], [4.596, 1.767, 20.237], [4.371, -0.037, 24.292], [8.381, 3.242, 19.859], [9.817, 7.629, 18.125], [3.145, 3.193, 20.197], [9.574, 1.714, 22.319], [10.926, 2.01, 18.524], [1.606, 5.213, 22.518], [5.735, -0.036, 22.813], [4.084, 5.198, 20.28], [10.109, 5.821, 15.645], [5.844, 0.214, 20.639], [10.494, 6.95, 20.544], [4.32, 8.718, 22.33], [5.454, 6.676, 20.691], [10.456, 5.032, 18.46], [5.602, 3.651, 20.618], [3.306, 7.364, 19.09], [6.849, 8.715, 22.517], [5.738, 3.463, 22.81], [1.623, 3.528, 18.952], [10.788, 3.485, 20.701], [6.852, 1.712, 22.524], [2.136, 5.373, 19.766], [10.993, 6.964, 22.799], [6.396, 7.277, 19.056], [9.624, 6.968, 24.269], [7.181, -0.038, 24.335], [8.326, 8.716, 23.902], [9.577, 5.216, 22.316], [8.771, 6.126, 17.149], [1.927, 3.464, 24.337], [9.623, -0.033, 24.279], [4.324, 1.711, 22.33], [7.807, 5.726, 19.292], [5.452, 8.702, 16.166], [5.287, 8.914, 18.565], [8.329, 1.713, 23.906], [10.989, -0.033, 22.804], [4.372, 3.46, 24.286], [6.768, -0.055, 18.802], [9.78, 1.657, 20.068], [6.852, 5.216, 22.516], [7.182, 3.468, 24.332], [1.93, 6.962, 24.332], [2.856, 3.611, 17.432], [9.622, 3.466, 24.272], [1.288, 6.819, 18.619], [4.323, 5.21, 22.33], [6.813, 3.796, 18.718], [1.605, 1.715, 22.521], [7.183, 6.966, 24.33], [7.71, 8.592, 19.707], [6.667, 5.406, 14.383], [3.468, 9.445, 16.814], [3.745, 5.275, 16.757], [1.985, 7.44, 14.451], [6.56, 10.291, 16.823], [3.209, 9.236, 18.607], [9.041, 9.499, 15.595], [7.07, 7.342, 17.121], [4.27, 1.669, 15.856], [4.647, 6.892, 16.31], [1.306, 8.918, 18.843], [8.728, 0.275, 19.033], [2.734, 0.488, 12.056], [5.966, 1.928, 18.606], [10.365, 3.078, 15.796], [2.061, 6.186, 16.874]]}, "run_times": ["melt and quench of 2 cells with the learned potential PET-MAD, 64 runs (160 atoms): 2,483 to 6,581 s each on 4 vCPUs (AMD EPYC, Intel Xeon).", "r²SCAN relaxation, 122 runs (160 atoms): 119 to 1,539 s each on 16 vCPUs (AMD EPYC, Intel Xeon).", "HSE06 single point, 3 runs (160 atoms): 380 to 467 s each on 16 vCPUs (AMD EPYC)."]}